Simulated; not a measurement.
{"formula": "CdCO3", "space_group": "R-3c", "property": "electric field gradients and quadrupole couplings", "method": {"name": "r²SCAN", "program": "dft", "known_error": "In our tests on 74 crystals, 83 quadrupole couplings of various elements lay typically 10% from the measured ones, and within 25% four times in five, though small ones can be far off."}, "notes": ["The gradients are for atoms at rest. Vzz is the tensor's principal value of largest size. A coupling is the size of eQVzz/h, for the isotope's tabulated quadrupole moment Q (Stone, IAEA, INDC(NDS)-0833, 2021).", "The remaining notes are on the crystal's structure and ground state.", "The gap in r²SCAN is typically 20 to 30% too narrow, by our tests."], "caution": "Some of these results are doubtful; see the notes after them.", "values": {"sites": {"Cd": {"Vzz_1e21_V_per_m2": -2.21, "asymmetry": 0.0}, "C": {"Vzz_1e21_V_per_m2": 2.95, "asymmetry": 0.0}, "O": {"Vzz_1e21_V_per_m2": 12.1, "asymmetry": 0.98, "isotope": "17O", "quadrupole_coupling_size_MHz": 7.49, "highest_NQR_line_MHz": 1.99}}}, "structure": {"cell": {"a": 4.944, "c": 16.296}, "sites": [["Cd", "6b", 0, 0, 0], ["C", "6a", 0, 0, 0.25], ["O", "18e", 0.2601, 0, 0.25]], "relaxed_in": "r²SCAN", "starting_structure": "a measured one from the Crystallography Open Database"}, "ground_state": {"method": "r²SCAN", "program": "dft", "energy_above_hull_meV_per_atom": 0, "magnetic_order": "none"}, "notes_on_the_results": {"notes": ["By Löwdin's projections, O's p orbital along the axis of Vzz holds 1.46 electrons, and the two across it 1.76 each on average. These counts move charge from anions to cations, so they compare only between sites with like neighbours, and to about 0.03 electron. In our tests such counts followed large changes of a gradient, but not always those of about 10%.", "Where the asymmetry is near 1, Vzz's sign and axis say little."]}, "run_times": {"this_property": ["r²SCAN single point with electric field gradients (10 atoms, 432 k-points): 7 s on 4 vCPUs (AMD EPYC).", "r²SCAN single point (10 atoms, 432 k-points): 9 s on 4 vCPUs (AMD EPYC).", "Together these used 64 vCPU-seconds."]}}